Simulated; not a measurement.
{"formula": "Na3LiSb2Se6", "space_group": "C2/m", "property": "band gap", "method": {"name": "HSE06, without phonons or spin–orbit coupling, but for the values that name the coupling", "program": "dft", "known_error": "In our tests HSE06 closed several narrow gaps, of up to 0.3 eV, and an optical one of 0.75 eV. A zero can also be false where the real crystal has a lower symmetry."}, "notes": ["The calculation keeps the crystal's symmetry, so it could miss a gap that needs orbitals or charges to order, or atoms to pair."], "structure": {"cell": {"a": 6.887, "b": 11.934, "c": 7.382, "beta": 108.26}, "sites": [["Na", "2a", 0, 0, 0], ["Na", "4g", 0, 0.3283, 0], ["Li", "2d", 0, 0.5, 0.5], ["Sb", "4h", 0, 0.1666, 0.5], ["Se", "4i", 0.2395, 0, 0.7283], ["Se", "8j", 0.242, 0.3323, 0.7233]], "relaxed_in": "r²SCAN", "starting_structure": "a calculated one from the Alexandria database"}, "values": {"band_gap_eV": 0.0, "band_gap_with_spin_orbit_eV": 0.0}, "ground_state": {"method": "r²SCAN", "program": "dft", "energy_above_hull_meV_per_atom": 48, "band_gap_eV": 0.0, "band_gap_with_spin_orbit_eV": 0.0, "magnetic_order": "none"}, "notes_on_the_results": {"notes": ["When HSE06 is made self-consistent with spin–orbit coupling, there is still no gap."]}, "run_times": {"this_property": ["HSE06 single point with band energies (12 atoms, 4×4×4 k-mesh, bands at 8 k-points): 46 s on 16 vCPUs (Intel Xeon).", "r²SCAN+SOC single point with band energies (12 atoms, 100 k-points, with a search for the band edges over many further k-points): 16 s on 16 vCPUs (AMD EPYC).", "HSE06+SOC single point with band energies (12 atoms, 4×4×4 k-mesh, bands at 5 k-points): 2.7 min on 32 vCPUs (Intel Xeon).", "Together these used 1.7 vCPU-hours."]}}